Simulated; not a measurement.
{"formula": "CaF2", "space_group": "Fm-3m", "property": "relaxed structure and ground state", "method": {"name": "r²SCAN", "program": "ABINIT 10.8.3", "in_general": "The crystal is relaxed with density functional theory in ABINIT, a plane-wave PAW code, using r²SCAN, a meta-GGA functional, with spin. DFT starts from a learned potential's guess (PET-MAD or PET-OMat) where that lies near the starting structure, and from the starting structure too where the guess goes far. A few collinear magnetic orders are tried wherever a moment survives, and the relaxation keeps the starting symmetry unless such an order lowers it. All this is at 0 K, for perfectly ordered crystals, without zero-point energy, spin–orbit coupling, a Hubbard U or long-range dispersion forces. ABINIT's PAW files are the JTH set, which was made with PBE.", "caveats": ["With this program's PAW files, the formation energies of some oxides, nitrides and fluorides lay 0.04 to 0.07 eV per atom from another program's in tests."]}, "values": {"volume_Å3_per_atom": 13.41, "density_g_per_cm3": 3.22, "formation_energy_eV_per_atom": -4.246, "band_gap_eV": 8.02, "least_direct_gap_eV": 8.29, "magnetic_order": "none"}, "structure": {"cell": {"a": 5.439}, "sites": [["Ca", "4a", 0, 0, 0], ["F", "8c", 0.25, 0.25, 0.25]], "relaxed_in": "r²SCAN", "starting_structure": "a measured one from the Crystallography Open Database", "before_relaxation": {"space_group": "Fm-3m", "cell": {"a": 5.463}, "sites": [["Ca", "4a", 0, 0, 0], ["F", "8c", 0.25, 0.25, 0.25]]}}, "measured": ["Measured at 298 K: a = 5.463 Å (Schreyer et al., Journal of Applied Crystallography, 2014; COD 2300449). The relaxed volume is 1.3% smaller."], "notes_on_the_results": {"notes": ["Relaxed CaF₂: space group Fm-3m, 3 atoms in the primitive cell, 13.41 Å³ per atom, 3.22 g/cm³", "Neighbours: Ca has 8 F at 2.36 Å [CaF₈ cube]. F has 4 Ca at 2.36 Å. The shortest Ca–Ca distance is 3.85 Å.", "Formation energy: −4.246 eV per atom, from fcc Ca (space group Fm-3m) and F₂ molecules.", "Magnetism: no moments survive from a start with parallel spins.", "Band gap (r²SCAN): 8.02 eV, indirect, from X to Γ. The least direct gap is 8.29 eV, at Γ."]}, "run_times": {"this_calculation": ["ABINIT, r²SCAN single point, 2 runs (3 atoms): 27 s (8×8×8 k-mesh) and 68 s (5×5×5 k-mesh, spin-polarised, light settings) on 16 vCPUs (AMD EPYC).", "The learned potential PET-OMat, finite-difference Hessian to precondition DFT's relaxation (3 atoms): 9 s on 4 vCPUs (AMD EPYC).", "ABINIT, r²SCAN relaxation (3 atoms, 5×5×5 k-mesh, 2 steps): 30 s on 16 vCPUs (AMD EPYC).", "ABINIT, r²SCAN single point with band energies (3 atoms, 6×6×6 k-mesh, bands at 80 k-points): 27 s on 16 vCPUs (Intel Xeon).", "Together these used 41 vCPU-minutes."]}}